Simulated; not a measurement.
{"step": "O–H → H on another O, sought towards the channel's middle, in a cell of charge +1", "site": "one of the stack's own O atoms", "place": "5.7 Å into the amorphous SiO₂ from interface 1, amorphous InGaZnO₄ under amorphous SiO₂", "stack": "amorphous SiO₂ on amorphous InGaZnO₄ (model 2)", "series": ["a proton's hop in amorphous SiO₂, towards the channel's middle, in a stack of amorphous SiO₂ on amorphous InGaZnO₄ (model 2), by its depth at interface 1, amorphous InGaZnO₄ under amorphous SiO₂"], "model": "The clean cell has 245 atoms and is 11.0 × 11.0 Å in the plane. It repeats 14 Å of amorphous InGaZnO₄ and 13 Å of amorphous SiO₂, with no vacuum. The periodic stack has 14 Å of amorphous InGaZnO₄ and 13 Å of amorphous SiO₂, with two abrupt interfaces and no hydrogen. Both glasses were melted and quenched together, with walls to keep their cations from mixing, on the learned potential NEP89, and then annealed on the learned potential PET-MAD, while a restraint kept the layers from polarising along the normal. This one was chosen from 8 that r²SCAN relaxed, by their energies, gaps, built-in fields and odd coordinations. r²SCAN aged it by keeping whichever of 280 local disturbances lowered it, and relaxed its atoms and its period at a fixed area. It is one model of many possible local structures.", "method": "Plane-wave PAW DFT in our DFT code, with waves that fade out about a cutoff of 510 eV and end at 561, the one k-point (¼, ¼, ¼) and 0.01 eV of Gaussian smearing. A model of springs sketched routes for this step, with its possible partners and the sides from which they meet. A learned potential followed those, and proposed 2 routes. The meta-GGA r²SCAN took a single point at each one's top, and relaxed the ends of each, with all atoms free in a fixed lattice. It ran a climbing-image nudged elastic band of five inner images on 2 of them, and the one with about the lowest top is given, with a preference for the named bonds and for low ends. The screened hybrid HSE06 then relaxed that route's ends and band again. The values in the double range-separated hybrid HISS are single points on HSE06's structures. A charge's periodic images are removed by this study's own solution of Komsa and Pasquarello's model for layered dielectrics. A band edge is the bulk's in the same functional, lined up by the potential in its layer. Every functional's start, top and end were solved with a search for lower electronic states. This is one step at one site of one model, and another mechanism can be lower. The energies have no vibrations, tunnelling or temperature.", "known_errors": "Against 10 measured activation energies of H₂'s reaction with dangling bonds and of the H's loss, with zero-point terms, HSE06 was 0.35 eV off on average (16% of their size). That missed our marks, but beat predicting no change between like cases. The others' mean misses were: HISS 0.36 eV (17%), r²SCAN 0.39 eV (18%). At the Si and Ge of a channel, its barriers counted from H₂ in the gas were on average 0.33 eV too low (21%), and its energies to free an H atom 0.48 eV too high (18%). Some of the measured barriers count from H₂ dissolved in the oxide, which could move that first error by 0.1 eV (6%) either way. Those are all in Si, SiGe, SiC or SiO₂, and no other material's, passivant's or step's energy was checked. In 162 cases drawn at random, a wider search from another seed found a top over 0.1 eV lower in r²SCAN for 11, by up to 1.05 eV (65% of its barrier). In 124 cases, VASP's r²SCAN barrier on the same structures differed by 0.01 eV on average (0.9%).", "notes": ["In HSE06 and r²SCAN an atom over 5 Å away moves by over 0.4 Å between the ends, so the energies may include a change in the stack itself."], "conventions": "The reaction energy is the end's less the start's. Each is this route's own local minimum, with the reactants or the products side by side, and their lowest form can lie well under it. Atoms keep their numbers in the clean stack, but for added ones and the site's own H, which follow those, and z runs across the layers. Each near atom is given in one periodic image, so a bond may cross the cell's edge. An IAO charge is an atom's charge in our DFT code's intrinsic atomic orbitals. This thin cell's gap is wider than the bulk's, so it can hold a carrier on atoms that it would leave in a thick layer.", "bonds_in_HSE06": {"broken": ["O130–H246"], "formed": ["O95–H246"]}, "barrier_eV": {"HSE06": 1.03, "HISS": 1.08, "r²SCAN": 1.03}, "reverse_barrier_eV": {"HSE06": 1.2, "HISS": 1.23, "r²SCAN": 1.18}, "reaction_energy_eV": {"HSE06": -0.17, "HISS": -0.15, "r²SCAN": -0.15}, "agreement_of_the_functionals": {"spread_of_the_barrier": "0.05 eV, or 5% of HSE06's barrier", "all_give_the_reaction_energy_one_sign": true}, "paths": {"HSE06": {"distance_along_it_angstrom": [0.0, 0.75, 1.58, 2.4, 3.15, 3.96, 4.61], "uncorrected_energy_eV": [0.0, 0.17, 0.41, 1.04, 0.07, -0.12, -0.14], "lengths_angstrom": {"O95–H246": [2.9, 2.59, 2.09, 1.25, 0.97, 0.98, 0.99], "O130–H246": [1.01, 0.98, 0.98, 1.23, 2.16, 2.44, 2.44]}}, "r²SCAN": {"distance_along_it_angstrom": [0.0, 0.73, 1.67, 2.4, 3.02, 3.75, 4.33], "uncorrected_energy_eV": [0.0, 0.15, 0.44, 1.04, 0.18, -0.08, -0.12], "lengths_angstrom": {"O95–H246": [2.91, 2.64, 2.05, 1.26, 0.98, 0.98, 0.99], "O130–H246": [1.02, 0.98, 0.98, 1.24, 2.01, 2.42, 2.44]}}}, "hydrogen's_vibrations_in_r²SCAN": {"moving_atoms_with_all_others_held": ["H246"], "harmonic_modes_per_cm": {"start": [809, 1391, 2635], "top": ["1229i", 986, 1965], "end": [574, 1240, 3216]}, "zero_point_energy_to_add_eV": {"barrier": {"H": -0.117, "D": -0.083}, "reverse_barrier": {"H": -0.129, "D": -0.091}, "reaction_energy": {"H": 0.012, "D": 0.009}}}, "rates": {"about": "Estimates as (kT/h) exp(−barrier/kT), with any zero-point term above, and with no entropy or tunnelling. They are for atoms that already lie as at that end, so the supply of a reactant isn't in them. A barrier under 0.15 eV has none, nor has a path with no top between its ends, or an end that is held or that lies over a dip. The isotope ratio is from the harmonic partition functions of the modes above. An error of 0.1 eV is a factor of 18 at 125 °C, and of 6 at 400 °C.", "forward at 125 °C": {"log10_per_second": {"HSE06": 1.4, "HISS": 0.7, "r²SCAN": 1.4}, "spread_in_decades": 0.7, "rate_over_that_with_D_for_every_moving_H": 2.8}, "forward at 400 °C": {"log10_per_second": {"HSE06": 6.3, "HISS": 5.9, "r²SCAN": 6.3}, "spread_in_decades": 0.4, "rate_over_that_with_D_for_every_moving_H": 2.0}, "reverse at 125 °C": {"log10_per_second": {"HSE06": -0.6, "HISS": -1.0, "r²SCAN": -0.4}, "spread_in_decades": 0.6, "rate_over_that_with_D_for_every_moving_H": 3.3}, "reverse at 400 °C": {"log10_per_second": {"HSE06": 5.1, "HISS": 4.9, "r²SCAN": 5.3}, "spread_in_decades": 0.4, "rate_over_that_with_D_for_every_moving_H": 2.2}}, "electrons_in_HSE06": {"gap of amorphous InGaZnO₄, eV": 2.62, "start": {"iao_charges": {"H246": 0.41, "O95": -0.91, "O130": -0.77}}, "top": {"iao_charges": {"H246": 0.43, "O95": -0.84, "O130": -0.86}}, "end": {"iao_charges": {"H246": 0.43, "O95": -0.75, "O130": -0.93}}}, "ends_in_HSE06": {"start": [{"atom": "H246", "bonds_angstrom": {"O130": 1.011}}, {"atom": "O95", "bonds_angstrom": {"Si152": 1.594, "Si164": 1.639}, "bond_angles_degrees": [147.5]}, {"atom": "O130", "bonds_angstrom": {"H246": 1.011, "Si170": 1.719, "Si152": 1.746}, "bond_angles_degrees": [103.4, 116.2, 137.4]}], "end": [{"atom": "H246", "bonds_angstrom": {"O95": 0.988}}, {"atom": "O95", "bonds_angstrom": {"H246": 0.988, "Si164": 1.757, "Si152": 1.791}, "bond_angles_degrees": [106.7, 118.6, 133.7]}, {"atom": "O130", "bonds_angstrom": {"Si152": 1.591, "Si170": 1.621}, "bond_angles_degrees": [146.0]}]}, "near_atoms_in_HSE06_angstrom": {"start": {"H246": [-0.11, 1.46, 1.08], "O130": [0.47, 0.66, 1.28], "O95": [-0.98, -1.06, -0.04], "Si152": [-0.67, -0.64, 1.47], "O118": [2.15, 0.39, -0.62], "Si170": [2.14, 0.84, 0.9], "Si164": [-2.11, -1.33, -1.19], "O213": [-1.74, 0.26, 2.26], "O220": [-0.07, -1.87, 2.28], "O210": [-2.55, 0.1, -1.73], "Si151": [2.11, 0.67, -2.23], "O128": [1.02, 1.82, -2.46], "O203": [-1.38, 2.52, 1.08], "O194": [2.83, -0.15, 1.91], "O204": [-1.61, -2.14, -2.49], "O97": [2.57, 2.34, 1.22], "O180": [1.74, -0.59, -3.17], "O237": [-3.3, -2.06, -0.39], "Si167": [-2.13, 1.84, 2.45], "O91": [0.58, 3.4, 2.42], "Si172": [-0.53, 3.93, 1.35], "O235": [2.35, -2.59, 2.84], "Si169": [2.18, 3.52, 2.29], "O140": [0.34, 4.64, 0.18], "O229": [-1.59, 2.86, 3.61]}, "top, those over 0.1 Å from the start": {"H246": [0.0, 0.0, 0.0], "O130": [0.54, 0.43, 1.02], "O95": [-0.9, -0.87, -0.07], "Si152": [-0.66, -0.61, 1.59], "O118": [2.26, 0.42, -0.7], "O213": [-1.69, 0.33, 2.34], "O220": [-0.22, -1.96, 2.3], "O203": [-1.6, 2.63, 1.05], "O194": [2.93, -0.11, 1.86], "O237": [-3.1, -2.09, -0.24], "O91": [0.52, 3.31, 2.34], "O235": [2.27, -2.5, 2.8]}, "end, those over 0.1 Å from the start": {"H246": [0.08, -0.39, -0.58], "O130": [0.73, 0.35, 1.65], "O95": [-0.72, -0.8, -0.17], "Si152": [-0.57, -0.57, 1.6], "O118": [1.77, 0.35, -0.64], "O213": [-1.78, 0.31, 2.16], "O220": [-0.39, -2.05, 2.17], "O210": [-2.69, 0.03, -1.69], "Si151": [2.0, 0.69, -2.23], "O128": [0.91, 1.82, -2.53], "O203": [-1.55, 2.63, 0.98], "O194": [3.25, -0.14, 1.53], "O237": [-2.85, -2.14, -0.12], "Si167": [-2.16, 1.9, 2.33], "O91": [0.54, 3.36, 2.33], "O235": [2.14, -2.3, 2.7], "Si169": [2.13, 3.46, 2.23]}}, "other_routes_in_r²SCAN": ["Its top lies 0.03 eV over the given one's."], "run_times": ["r²SCAN relaxation in our DFT code (245 atoms): 64 s on 16 vCPUs (AMD EPYC).", "r²SCAN single point with a search for lower states in our DFT code, 4 runs (245 to 246 atoms): 119 to 288 s each on 16 vCPUs (AMD EPYC, Intel Xeon).", "sketches of the reaction's routes from a model of springs: 5 s on 2 vCPUs (AMD EPYC).", "searches for saddles and their ends with a learned potential, and not DFT (246 atoms): 21 s on one shared H100.", "r²SCAN single point in our DFT code, 2 runs (246 atoms): 56 to 60 s each on 16 vCPUs (AMD EPYC).", "r²SCAN relaxation of a reaction's end in our DFT code, 4 runs (246 atoms): 116 to 231 s each on 16 vCPUs (AMD EPYC, Intel Xeon).", "r²SCAN elastic band in our DFT code, 2 runs (246 atoms): 771 to 811 s each on 16 vCPUs (AMD EPYC, Intel Xeon).", "HSE06 relaxation in our DFT code (245 atoms): 499 s on 16 vCPUs (AMD EPYC).", "HSE06 single point with a search for lower states in our DFT code, 3 runs (245 to 246 atoms): 36 to 43 s each on one H200.", "HSE06 relaxation of a reaction's end in our DFT code, 2 runs (246 atoms): 18 to 21 s each on one H200.", "HSE06 elastic band in our DFT code (246 atoms): 77 s on one H100.", "HSE06 single point with a search for lower states in our DFT code (246 atoms): 37 s on one H100.", "HISS single point with a search for lower states in our DFT code, 4 runs (245 to 246 atoms): 58 to 79 s each on one H200.", "r²SCAN displacements of hydrogen in our DFT code, 3 runs (246 atoms): 198 to 245 s each on 16 vCPUs (AMD EPYC)."]}